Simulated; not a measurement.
{"series": "Ru adatoms on Ru(0001), with a pseudomorphic cap beneath them", "what_changes": "the cap", "about": "These values are gathered from the members' own records, and the series may have further members that aren't given here. A pair of members is compared in the methods that have both. The methods disagree on it if two put it in opposite orders, each by more than any stated margin, and it's otherwise too close to tell if one is within that margin. Signs are counted likewise. A percentage is null where the mean size is within the margin. Agreement between methods doesn't show that they're right.", "quantities": [{"quantity": "barrier for hopping, in the easiest direction, in eV", "methods_and_checks": [{"for": ["none"], "about": "Plane-wave PAW in the DFT code. Sites and paths were searched on a learned potential that was corrected to each member's first method, and were converged in every semilocal one, while any hybrid's values are single points. A barrier for hopping is the highest saddle on the lowest route that was found from the adatom's lowest site to a copy of it, less that site's energy. On flat faces, mostly of metals, r²SCAN+rVV10's barriers have a median error of 26% against 87 measurements, which misses our mark of 20%."}, {"for": ["1 Al layer", "1 Co layer", "2 Cu layers", "1 Mo layer", "1 Rh layer", "2 Rh layers", "1 Pd layer", "2 Pd layers", "1 Ag layer", "2 Ag layers", "1 W layer", "1 Ir layer", "2 Ir layers", "1 Pt layer", "2 Pt layers", "1 Au layer", "2 Au layers"], "about": "Plane-wave PAW in the DFT code. Sites and paths were searched on a learned potential that was corrected to each member's first method, and were converged in every semilocal one, while any hybrid's values are single points. A barrier for hopping is the highest saddle on the lowest route that was found from the adatom's lowest site to a copy of it, less that site's energy. On flat faces, mostly of metals, r²SCAN+rVV10's barriers have a median error of 26% against 87 measurements, which misses our mark of 20%. No strained, capped, alloyed or partly covered metal was among them."}], "members": [{"member": "none", "note": "Its own record lists a doubt.", "r²SCAN+rVV10": 0.437, "PBEsol": 0.582, "RPBE": 0.524}, {"member": "1 Al layer", "r²SCAN+rVV10": 0.373, "PBEsol": 0.349, "RPBE": 0.332}, {"member": "1 Co layer", "note": "Its own record lists a doubt, and the adatom is only metastable on the surface. A rearranged structure has an adsorption energy of -6.74 eV in PBEsol.", "PBEsol": 0.525, "r²SCAN+rVV10": 0.439, "RPBE": 0.109}, {"member": "2 Cu layers", "note": "Its own record lists a doubt, and the adatom is only metastable on the surface. A rearranged structure has an adsorption energy of -4.43 eV in r²SCAN+rVV10.", "r²SCAN+rVV10": 0.255, "PBEsol": 0.392, "RPBE": 0.085}, {"member": "1 Mo layer", "r²SCAN+rVV10": 0.426, "PBEsol": 0.458, "RPBE": 0.425}, {"member": "1 Rh layer", "r²SCAN+rVV10": 0.198, "PBEsol": 0.265, "RPBE": 0.208}, {"member": "2 Rh layers", "note": "Its own record lists a doubt.", "PBEsol": 0.449, "r²SCAN+rVV10": 0.187, "RPBE": 0.319}, {"member": "1 Pd layer", "r²SCAN+rVV10": 0.103, "PBEsol": 0.143, "RPBE": 0.113}, {"member": "2 Pd layers", "r²SCAN+rVV10": 0.085, "PBEsol": 0.097, "RPBE": 0.074}, {"member": "1 Ag layer", "r²SCAN+rVV10": 0.025, "PBEsol": 0.04, "RPBE": 0.068}, {"member": "2 Ag layers", "note": "Its own record lists a doubt, and the adatom is only metastable on the surface. A rearranged structure has an adsorption energy of -3.12 eV in r²SCAN+rVV10. In RPBE its slab has a lower, reconstructed top layer, from which any adsorption energy counts.", "r²SCAN+rVV10": 0.038, "PBEsol": 0.053}, {"member": "1 W layer", "r²SCAN+rVV10": 0.389, "PBEsol": 0.41, "RPBE": 0.384}, {"member": "1 Ir layer", "note": "Its own record lists a doubt.", "r²SCAN+rVV10": 0.252, "PBEsol": 0.373, "RPBE": 0.289}, {"member": "2 Ir layers", "note": "Its own record lists a doubt.", "r²SCAN+rVV10": 0.304, "PBEsol": 0.43, "RPBE": 0.36}, {"member": "1 Pt layer", "r²SCAN+rVV10": 0.121, "PBEsol": 0.154, "RPBE": 0.134}, {"member": "2 Pt layers", "note": "Its own record lists a doubt, and the adatom is only metastable on the surface.", "r²SCAN+rVV10": 0.172, "PBEsol": 0.186, "RPBE": 0.164}, {"member": "1 Au layer", "r²SCAN+rVV10": 0.043, "PBEsol": 0.059, "RPBE": 0.22}, {"member": "2 Au layers", "note": "Its own record lists a doubt, and the adatom is only metastable on the surface.", "r²SCAN+rVV10": 0.297, "PBEsol": 0.3, "RPBE": 0.757}], "agreement": {"margin": 0.02, "all methods": {"on_each_member's_sign": {"agree": 18, "disagree": 0}, "on_each_pair's_order": {"agree": 98, "disagree": 35, "too_close_to_tell": 20}}, "PBEsol against r²SCAN+rVV10": {"on_each_member's_sign": {"agree": 18, "disagree": 0}, "on_each_pair's_order": {"agree": 126, "disagree": 10, "too_close_to_tell": 17}, "mean_difference": 0.0623, "mean_absolute_difference_as_percent_of_the_mean_size": 28.2, "mean_absolute_difference_in_changes_between_members_as_percent_of_their_mean_size": 44.8}, "RPBE against r²SCAN+rVV10": {"on_each_member's_sign": {"agree": 17, "disagree": 0}, "on_each_pair's_order": {"agree": 93, "disagree": 26, "too_close_to_tell": 17}, "mean_difference": 0.027, "mean_absolute_difference_as_percent_of_the_mean_size": 38.7, "mean_absolute_difference_in_changes_between_members_as_percent_of_their_mean_size": 95.8}}}, {"quantity": "adsorption energy, in eV", "methods_and_checks": ["Plane-wave PAW in the DFT code. Sites and paths were searched on a learned potential that was corrected to each member's first method, and were converged in every semilocal one, while any hybrid's values are single points. An adsorption energy is from the clean slab and the free atom, and is negative where the atom binds. Against 26 measured adsorption energies of metal atoms, nearly all on metals, r²SCAN+rVV10's median error is 26% (0.53 eV; always guessing the measured median gives 15%), and it binds too strongly in 21. That misses our mark of 10%."], "members": [{"member": "none", "note": "Its own record lists a doubt.", "r²SCAN+rVV10": -5.267, "PBEsol": -6.246, "RPBE": -4.788}, {"member": "1 Al layer", "r²SCAN+rVV10": -5.194, "PBEsol": -6.194, "RPBE": -4.97}, {"member": "1 Co layer", "note": "Its own record lists a doubt, and the adatom is only metastable on the surface. A rearranged structure has an adsorption energy of -6.74 eV in PBEsol.", "PBEsol": -6.259, "r²SCAN+rVV10": -5.382, "RPBE": -4.436}, {"member": "1 Ni layer", "note": "Its own record lists a doubt, and the adatom is only metastable on the surface. A rearranged structure has an adsorption energy of -6.42 eV in PBEsol.", "PBEsol": -5.904, "r²SCAN+rVV10": -5.072, "RPBE": -4.136}, {"member": "2 Ni layers", "note": "Its own record lists a doubt, and the adatom is only metastable on the surface. A rearranged structure has an adsorption energy of -6.82 eV in PBEsol.", "PBEsol": -6.523, "r²SCAN+rVV10": -5.409, "RPBE": -4.735}, {"member": "1 Cu layer", "note": "Its own record lists a doubt, and the adatom is only metastable on the surface. A rearranged structure has an adsorption energy of -5.30 eV in r²SCAN+rVV10.", "r²SCAN+rVV10": -4.146, "PBEsol": -5.091, "RPBE": -3.255}, {"member": "2 Cu layers", "note": "Its own record lists a doubt, and the adatom is only metastable on the surface. A rearranged structure has an adsorption energy of -4.43 eV in r²SCAN+rVV10.", "r²SCAN+rVV10": -3.746, "PBEsol": -4.419, "RPBE": -2.836}, {"member": "1 Mo layer", "r²SCAN+rVV10": -6.308, "PBEsol": -7.248, "RPBE": -5.8}, {"member": "2 Mo layers", "note": "Its own record lists a doubt.", "r²SCAN+rVV10": -5.883, "PBEsol": -6.857, "RPBE": -5.467}, {"member": "1 Rh layer", "r²SCAN+rVV10": -4.559, "PBEsol": -5.29, "RPBE": -3.904}, {"member": "2 Rh layers", "note": "Its own record lists a doubt.", "PBEsol": -5.822, "r²SCAN+rVV10": -4.833, "RPBE": -4.318}, {"member": "1 Pd layer", "r²SCAN+rVV10": -3.563, "PBEsol": -4.097, "RPBE": -2.824}, {"member": "2 Pd layers", "r²SCAN+rVV10": -3.989, "PBEsol": -4.457, "RPBE": -3.212}, {"member": "1 Ag layer", "r²SCAN+rVV10": -2.762, "PBEsol": -3.128, "RPBE": -2.159}, {"member": "2 Ag layers", "note": "Its own record lists a doubt, and the adatom is only metastable on the surface. A rearranged structure has an adsorption energy of -3.12 eV in r²SCAN+rVV10. In RPBE its slab has a lower, reconstructed top layer, from which any adsorption energy counts.", "r²SCAN+rVV10": -2.749, "PBEsol": -3.136}, {"member": "1 W layer", "r²SCAN+rVV10": -6.576, "PBEsol": -7.518, "RPBE": -6.075}, {"member": "2 W layers", "note": "Its own record lists a doubt.", "r²SCAN+rVV10": -6.288, "PBEsol": -7.226, "RPBE": -5.858}, {"member": "1 Ir layer", "note": "Its own record lists a doubt.", "r²SCAN+rVV10": -4.899, "PBEsol": -5.659, "RPBE": -4.298}, {"member": "2 Ir layers", "note": "Its own record lists a doubt.", "r²SCAN+rVV10": -5.254, "PBEsol": -5.975, "RPBE": -4.636}, {"member": "1 Pt layer", "r²SCAN+rVV10": -3.877, "PBEsol": -4.327, "RPBE": -3.127}, {"member": "2 Pt layers", "note": "Its own record lists a doubt, and the adatom is only metastable on the surface.", "r²SCAN+rVV10": -4.547, "PBEsol": -5.022, "RPBE": -3.796}, {"member": "1 Au layer", "r²SCAN+rVV10": -2.82, "PBEsol": -3.161, "RPBE": -2.237}, {"member": "2 Au layers", "note": "Its own record lists a doubt, and the adatom is only metastable on the surface.", "r²SCAN+rVV10": -3.238, "PBEsol": -3.662, "RPBE": -3.171}], "agreement": {"margin": 0.02, "all methods": {"on_each_member's_sign": {"agree": 23, "disagree": 0}, "on_each_pair's_order": {"agree": 233, "disagree": 16, "too_close_to_tell": 4}}, "PBEsol against r²SCAN+rVV10": {"on_each_member's_sign": {"agree": 23, "disagree": 0}, "on_each_pair's_order": {"agree": 244, "disagree": 4, "too_close_to_tell": 5}, "mean_difference": -0.733, "mean_absolute_difference_as_percent_of_the_mean_size": 15.9, "mean_absolute_difference_in_changes_between_members_as_percent_of_their_mean_size": 21.5}, "RPBE against r²SCAN+rVV10": {"on_each_member's_sign": {"agree": 22, "disagree": 0}, "on_each_pair's_order": {"agree": 214, "disagree": 12, "too_close_to_tell": 5}, "mean_difference": 0.617, "mean_absolute_difference_as_percent_of_the_mean_size": 13.1, "mean_absolute_difference_in_changes_between_members_as_percent_of_their_mean_size": 19.7}}}, {"quantity": "barrier for exchange with a surface atom, in eV", "methods_and_checks": ["Plane-wave PAW in the DFT code. Sites and paths were searched on a learned potential that was corrected to each member's first method, and were converged in every semilocal one, while any hybrid's values are single points. In an exchange the adatom takes a surface atom's place, and that atom becomes the adatom. On flat faces, mostly of metals, r²SCAN+rVV10's barriers have a median error of 26% against 87 measurements, which misses our mark of 20%. No strained, capped, alloyed or partly covered metal was among them."], "members": [{"member": "1 Co layer", "note": "Its own record lists a doubt, and the adatom is only metastable on the surface. A rearranged structure has an adsorption energy of -6.74 eV in PBEsol.", "r²SCAN+rVV10": 0.654, "RPBE": 0.359}, {"member": "2 Cu layers", "note": "Its own record lists a doubt, and the adatom is only metastable on the surface. A rearranged structure has an adsorption energy of -4.43 eV in r²SCAN+rVV10.", "r²SCAN+rVV10": 0.33, "PBEsol": 0.189, "RPBE": 0.353}, {"member": "1 Ag layer", "RPBE": 0.38}], "agreement": {"margin": 0.02, "all methods": {"on_each_member's_sign": {"agree": 2, "disagree": 0}, "on_each_pair's_order": {"agree": 0, "disagree": 0, "too_close_to_tell": 1}}, "r²SCAN+rVV10 against RPBE": {"on_each_member's_sign": {"agree": 2, "disagree": 0}, "on_each_pair's_order": {"agree": 0, "disagree": 0, "too_close_to_tell": 1}, "mean_difference": 0.136, "mean_absolute_difference_as_percent_of_the_mean_size": 44.7, "mean_absolute_difference_in_changes_between_members_as_percent_of_their_mean_size": null}}}]}